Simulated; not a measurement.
{"formula": "Sn4S5", "space_group": "I4/m", "property": "band gap", "method": {"name": "HSE06, without phonons or spin–orbit coupling, but for the values that name the coupling", "program": "dft", "known_error": "In our tests HSE06 closed several narrow gaps, of up to 0.3 eV, and an optical one of 0.75 eV. A zero can also be false where the real crystal has a lower symmetry."}, "notes": ["The calculation keeps the crystal's symmetry, so it could miss a gap that needs orbitals or charges to order, or atoms to pair."], "structure": {"cell": {"a": 8.82, "c": 5.563}, "sites": [["Sn", "8h", 0.0942, 0.2928, 0], ["S", "2a", 0, 0, 0], ["S", "8h", 0.191, 0.5992, 0]], "relaxed_in": "r²SCAN+rVV10", "starting_structure": "a calculated one from the Alexandria database"}, "values": {"band_gap_eV": 0.0, "band_gap_with_spin_orbit_eV": 0.0}, "ground_state": {"method": "r²SCAN+rVV10", "program": "dft", "energy_above_hull_meV_per_atom": 105, "band_gap_eV": 0.0, "band_gap_with_spin_orbit_eV": 0.0, "magnetic_order": "none"}, "notes_on_the_results": {"notes": ["When HSE06 is made self-consistent with spin–orbit coupling, there is still no gap."]}, "run_times": {"this_property": ["HSE06 single point with band energies (9 atoms, 81 k-points, bands at 6 k-points): 92 s on 16 vCPUs (AMD EPYC).", "r²SCAN+SOC single point with band energies (9 atoms, 160 k-points, with a search for the band edges over many further k-points): 34 s on 16 vCPUs (AMD EPYC).", "HSE06+SOC single point with band energies (9 atoms, 81 k-points, bands at 3 k-points): 6.6 min on 16 vCPUs (AMD EPYC).", "r²SCAN single point, 2 runs (9 atoms): 6 s (45 k-points) and 13 s (384 k-points) on 4 vCPUs (AMD EPYC).", "r²SCAN single point with band energies (9 atoms, 256 k-points, bands at 191 k-points): 11 s on 16 vCPUs (AMD EPYC).", "Together these used 2.4 vCPU-hours."]}}